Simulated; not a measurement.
{"formula": "MgCO3", "space_group": "R-3c", "property": "a structure, formation energy and energy above competing phases from up to four learned potentials", "method": {"name": "a look by learned potentials, starting from the crystal as relaxed in r²SCAN", "program": "UPET 0.3.1; MACE 0.3.16; ASE 3.30", "run_in": "the learned potential PET-MAD", "as_run": ["Learned potentials relaxed the crystal again, with its symmetry kept, so the structure and all values here come from their relaxations and not from DFT's. They give no moments and no gap. This is PET-MAD's structure."], "in_general": "Up to four learned potentials, and not DFT, relax the crystal, its elements and its likeliest competing phases: PET-MAD 1.6 and PET-OMATPES, which learned r²SCAN, and PET-OMat and MACE-MPA-0, which learned PBE. The first that suits it gives the values. None has dispersion or tells magnetic orders apart. For nine in ten dense, nonmagnetic crystals, volume was within 1% of r²SCAN's, and energy above competing phases within 25 meV per atom. ASE relaxes each structure, and our own scripts compare their energies. A gas is taken as a solid, with a fixed correction to r²SCAN's gas in the potentials that learned that functional."}, "notes": ["potential | learned from | space group | volume (Å³ per atom) | formation energy (eV per atom) | height above the lowest mixture (meV per atom) | height above the formula's lowest other listed structure (meV per atom)", "Fixed settings of the potentials' relaxations of a crystal and its competing phases, unless a run says otherwise: BFGS moves the atoms and the cell together, in steps of up to 0.15 Å, until the forces are under 0.003 eV/Å or ten energies in a row lie within 0.04 meV per atom. It stops after 300 steps, or fewer in a cell of over 20 atoms, and has then settled only if its energy moved by under 2 meV per atom in the last fifth of those steps."], "values": {"volume_in_a_learned_potential_at_its_own_relaxed_structure_in_Å³_per_atom": 9.28, "formation_energy_in_a_learned_potential_at_its_own_relaxed_structures_in_eV_per_atom": -2.213, "energy_above_competing_phases_in_a_learned_potential_at_its_own_relaxed_structures_in_meV_per_atom": -149}, "structure": {"cell": {"a": 4.636, "c": 14.949}, "sites": [["Mg", "6b", 0, 0, 0], ["C", "6a", 0, 0, 0.25], ["O", "18e", 0.277, 0, 0.25]], "relaxed_in": "r²SCAN", "starting_structure": "a measured one from the Crystallography Open Database"}, "notes_on_the_results": {"notes": ["Learned potentials relaxed the crystal again, with its symmetry kept, so the structure and all values here come from their relaxations and not from DFT's. They give no moments and no gap. This is PET-MAD's structure.", "Relaxed MgCO₃: space group R-3c, 10 atoms in the primitive cell, 9.28 Å³ per atom, 3.02 g/cm³", "{\"group\": \"R-3c\", \"cell\": {\"a\": 4.634, \"c\": 14.971}, \"sites\": [[\"Mg\", \"6b\", 0, 0, 0], [\"C\", \"6a\", 0, 0, 0.25], [\"O\", \"18e\", 0.2771, 0, 0.25]]}", "Neighbours: Mg has 6 O at 2.10 Å [MgO₆ octahedron]. C has 3 O at 1.28 Å. O has 1 C at 1.28 Å and 2 Mg at 2.10 Å. The shortest Mg–Mg distance is 3.66 Å.", "PET-MAD | r²SCAN | R-3c | 9.28 | −2.213 | −149 | −28", "PET-OMATPES | r²SCAN | R-3c | 9.26 | −2.173 | −158 | −27", "PET-OMat | PBE | R-3c | 9.65 | −2.030 | −110 | −24", "MACE-MPA-0 | PBE | R-3c | 9.66 | −1.977 | −112 | −21", "Each potential's energies are on its own scale. It relaxed the elements too, and the listed phases that were likeliest to compete: 5 compounds of other formulas and 2 other structures of this formula. In PET-MAD the energy above these competing phases is −149 meV per atom, which is the height above the mixture.", "In each potential, the lowest mixture is 80% Mg₃O(CO₃)₂ (from the Materials Project, space group I-42m) and 20% CO₂ (from Alexandria, space group Pa-3), by atoms. In each potential, the formula's lowest other listed structure is MgCO₃ (structure by analogy, space group P321).", "Relaxing the crystal took 5 steps in PET-MAD, 11 steps in PET-OMATPES (from PET-MAD's result), 13 steps in PET-OMat and 13 steps in MACE-MPA-0."]}, "run_times": {"this_calculation": ["The learned potentials MACE-MPA-0, PET-MAD, PET-OMat and PET-OMATPES, relaxation in each, 13 runs: from 23 s (6 atoms) to 48 s (8 atoms) on 4 vCPUs (AMD EPYC), summing to 6.9 min."]}}